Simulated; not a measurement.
{"formula": "MgHgSeS", "space_group": "R3m", "property": "surface energy and band edges", "of": {"face": "(1 0 -1 4)", "terminations": ["Hg, with Se at 1.36 Å beneath it as cut", "Mg, with S at 1.34 Å beneath it as cut"]}, "method": {"name": "r²SCAN+rVV10 on a slab", "program": "dft"}, "notes": ["The cut breaks 5.7 Hg–Se (2.63 Å), 2.9 Mg–S (2.49 Å) and 2.9 Mg–Se (2.57 Å) bonds per nm², for the two new faces together.", "The slab's two sides differ, so its energy and stress are their means, and any pair of numbers is in the order of the terminations.", "The slab is bare and stoichiometric. A learned potential (PET-OMat) chose its cut and starting positions, from which r²SCAN+rVV10 relaxed it, with its middle held.", "The values leave out spin–orbit coupling.", "The remaining notes are on the crystal's structure and ground state.", "Without spin–orbit coupling, a narrow gap in r²SCAN+rVV10 of a compound of Sb, Te, Hg or Tl can be too wide as well as too narrow."], "caution": "Some of these results are doubtful; see the notes after them.", "structure": {"cell": {"a": 4.172, "c": 20.421}, "sites": [["Mg", "3a", 0, 0, 0], ["Hg", "3a", 0, 0, 0.4888], ["Se", "3a", 0, 0, 0.8739], ["S", "3a", 0, 0, 0.3639]], "relaxed_in": "r²SCAN+rVV10", "starting_structure": "a calculated one from the Alexandria database", "slab": {"atoms": 28, "thickness_A": 20.6, "surface_cell": {"a": 4.17, "b": 8.34, "gamma": 90.0}}}, "values": {"mean_surface_energy_J_per_m2": null, "ionisation_energy_eV": null, "electron_affinity_eV": null}, "ground_state": {"method": "r²SCAN+rVV10", "program": "dft", "energy_above_hull_meV_per_atom": 99, "magnetic_order": "none"}, "notes_on_the_results": {"notes": ["More than 3.5 Å below the face, neighbouring atoms move 0.5 Å against each other as the slab relaxes, so it may no longer be a piece of this crystal. So its figures are unreliable, and none is given as a value."], "on_the_method": {"known_error": "None applies, since it gives no value."}}, "run_times": {"this_property": ["The learned potential PET-OMat, first guess at the structure, which DFT may not use (4 atoms): 10 s on 4 vCPUs (AMD EPYC).", "The learned potential PET-OMat, screening and relaxations of candidate slabs, 5 runs (at most 128 atoms): from 28 s (1 face) to 3.0 min (12 faces) on 16 vCPUs, summing to 5.5 min.", "r²SCAN+rVV10 relaxation in a fixed cell (28 atoms, 16 k-points, cell with vacuum, 6 steps): 1.9 min on 4 vCPUs (Intel Xeon 6975P-C).", "r²SCAN+rVV10 relaxation in a fixed cell, 3 runs (cell with vacuum): from 33 s (20 atoms, 18 k-points, 9 steps) to 71 s (40 atoms, 16 k-points, 8 steps) on 16 vCPUs (AMD EPYC), summing to 2.5 min.", "r²SCAN+rVV10 single point, 9 runs: from 10 s (4 atoms, 272 k-points) to 95 s (4 atoms, 2,002 k-points) on 4 vCPUs, summing to 6.5 min.", "r²SCAN+rVV10 single point, 20 runs: from 14 s (28 atoms, 9 k-points, cell with vacuum) to 3.7 min (56 atoms, 49 k-points, cell with vacuum) on 16 vCPUs, summing to 22 min.", "r²SCAN+rVV10 single point with band energies, 2 runs (cell with vacuum): 51 s (28 atoms, 28 k-points, bands at 26 k-points) and 64 s (40 atoms, 16 k-points, bands at 20 k-points) on 16 vCPUs (AMD EPYC).", "r²SCAN+rVV10 single point with band energies (4 atoms, 196 k-points, bands at 1 k-point): 8 s on 4 vCPUs (AMD EPYC).", "HSE06 single point with band energies (4 atoms, 196 k-points, bands at 1 k-point): 23 s on 16 vCPUs (AMD EPYC).", "HSE06 single point (28 atoms, 9 k-points, cell with vacuum): 71 s on 16 vCPUs (AMD EPYC).", "Together these used 9.4 vCPU-hours.", "These runs were for 9 cuts of its faces together."]}}